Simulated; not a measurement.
{"formula": "LaAg2In", "space_group": "Fm-3m", "property": "electron–phonon coupling and superconductivity", "method": {"name": "An attempt at harmonic phonons and their coupling to the electrons by linear response in r²SCAN, without spin–orbit coupling", "program": "dft", "known_error": "In our tests, several metals that have been made had an imaginary phonon in PBEsol, and of the 48 that didn't, three had one in r²SCAN."}, "values": {"electron_phonon_coupling_lambda": null, "superconducting_temperature_K": null}, "structure": {"cell": {"a": 7.202}, "sites": [["La", "4a", 0, 0, 0], ["Ag", "8c", 0.25, 0.25, 0.25], ["In", "4b", 0.5, 0.5, 0.5]], "relaxed_in": "r²SCAN", "starting_structure": "a measured one from the Crystallography Open Database"}, "ground_state": {"method": "r²SCAN", "program": "dft", "energy_above_hull_meV_per_atom": 15, "magnetic_order": "none"}, "notes_on_the_results": {"notes": ["No value is given. In r²SCAN it has an imaginary harmonic phonon, of 2.4i meV at q = (1, 0, 0) in the reciprocal axes of the cell that is given. The crystal may distort, or be held by its atoms' own motion, or the functional may be wrong. A mode this small can also come from too few k-points. Over the two modes of that frequency, Ag has 76% of the atoms' mean square displacement and La 23%. Of the mean square motion between Ag and its nearest neighbours (La and In), 9% is along the bonds and the rest across them."]}, "run_times": {"this_property": ["r²SCAN single point (4 atoms, 5×5×5 k-mesh): 6 s on 4 vCPUs (AMD EPYC).", "r²SCAN relaxation, 2 runs (4 atoms, 3 steps): 9 s (432 k-points) and 18 s (13×13×13 k-mesh) on 4 vCPUs (AMD EPYC).", "r²SCAN DFPT electron–phonon coupling with its ground state, Boltzmann resistivity and Eliashberg equations, completed despite an imaginary phonon (4 atoms, 432 k-points, 16-point q-mesh, 8,192-point fine k- and q-mesh): 6.6 min on 16 vCPUs (AMD EPYC).", "Together these used 1.8 vCPU-hours."]}}